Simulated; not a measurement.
{"material": "amorphous SiO₂/largely crystalline HfO₂ with an oxide layer of Ti, at 3.6×10¹⁴ cations/cm²", "family": "thinner and thicker dipole layers between amorphous silica and largely crystalline hafnia", "design": {"dopant": "Ti", "codopant": null, "share": 50, "cations": 4}, "added_cations_1e14_per_cm2": {"Ti": 3.63}, "method": "Learned potentials made this structure. NEP89 quenched the two films, and PET-MAD relaxed them, and then, with every mass set to 25 u, melted the middle of the stack at 5000 K, held it at 3200 K for 4.5 ps, cooled it to 1400 K in 9 ps and then to 100 K, and relaxed it. r²SCAN at 500 eV (PAW, Γ point, dipole correction) then relaxed it for up to 12 steps, towards 0.12 eV/Å. Atoms tagged 0 stayed where the potentials put them, and those tagged 2 moved as one body. The undoped stacks' and crystalline oxides' values were calculated beforehand in the DFT code, with the same PAW files. A threshold shift is the vacuum step of a blank, which is the same stack with a layer of HfO₂, less this stack's. The blank's layer has as many cations as this one. What HSE06 adds to the blank is taken from a blank with eight. No cell was tested for whether bonds still join the silica to the hafnia.", "check_against_measurements": "At this dose the method failed its check. With La, Al and Y, mean shifts from the blank were 0.165 V off, where predicting no shift gives 0.166, though the three came out in the measured order. From the stack with no layer, which wasn't the check's zero, they were 0.05 V off. The measured values were interpolated or scaled from other doses, and the other elements and quantities are unchecked at this one. Measured with Ti alone, in other stacks: about +0.25 V for 1 nm of its oxide (Maeng et al., Applied Physics Letters 96, 082905, 2010).", "limits": "There is no silicon channel, gate metal or fixed charge, and the layer was put at the interface by hand. The potentials have no explicit long-range electrostatics. PET-MAD's energies favour large dipoles more than r²SCAN's do, so it probably exaggerates differences between layers. The slab's free faces can set its gap. The melt's height is fixed by an assumed volume for each oxide, which the added thickness mostly repeats.", "note": "This is one small glass. Its step scatters from glass to glass by 0.6 to 1.2 V, depending on the layer, so only the mean of many is a prediction. A state's shares are as the DFT code divides it among the atoms, and another division would give other shares.", "zero_of_the_shifts": "The blank only adds HfO₂ to HfO₂, which should shift nothing, yet its vacuum step lies 0.21 ± 0.05 V from that of the stack with no layer, for an unknown cause. So the zero of these shifts is unsure by about that much, and those from the blank were mostly more negative than the measured ones. This layer's mean shift is negative from the blank and positive from the stack with no layer, so the calculation doesn't show which way it moves a threshold.", "threshold_shift_of_all_cells_V": {"mean": -0.083, "standard_error": 0.065, "cells": 126, "mean_from_the_stack_with_no_layer": 0.122}, "r2SCAN": {"vacuum_step_hafnia_less_silica_eV": -0.293, "slab_gap_eV": 2.607, "highest_filled_state_shares": {"O": 0.96, "Si": 0.0, "Hf": 0.04, "Ti": 0.0}, "lowest_empty_state_shares": {"O": 0.21, "Si": 0.02, "Hf": 0.01, "Ti": 0.77}, "threshold_shift_V": -0.978, "largest_force_left_eV_per_angstrom": 0.368, "dopants": {"Ti": {"effective_coordination_number": 4.35, "oxygen_bond_angstrom": 1.878, "share_of_its_oxygens_on_Si": 0.41, "share_of_its_oxygens_on_Hf": 0.71}}, "Si_O_Si_bridges": 42, "oxygens_on_one_Si": 12, "O_O_bonds": 0}, "structure_from_the_learned_potentials": {"cell_angstrom": [10.5, 10.5, 28.0], "elements": "O O Si Si O O O O O Si O O O Si Si Si O O Si O Si O O Si O Si O Si O O O O O O O Si Si O Si O Si Si Si O O O Si Si O Si O O O O Si O O Si O O O O O O Si O O O O O Si O Hf O O O O Hf Hf Hf O O O O O Hf O Hf O Hf O O O O Hf Hf O O Hf O O O Hf Hf Hf O O O O Hf O O Hf O O Hf Hf O O O O O O O O Hf O Hf O O O O Hf O O O Hf Hf O Hf O O Hf O Ti O O O O O Ti Ti O O Ti O", "tags": "010111000101001111101011001110110110000000100001010000011011101101010011221212221111212121112222121211121222112221121122122111121112122122211212111111111111", "positions_angstrom": [[4.548, 9.423, 6.496], [9.931, 3.66, 9.428], [1.286, 8.733, 9.105], [0.6, 2.673, 9.899], [5.295, 4.18, 12.86], [3.092, 1.029, 10.759], [8.358, 1.677, 8.666], [8.595, 7.397, 7.959], [8.01, 4.345, 7.771], [4.981, 6.517, 10.378], [7.079, 8.586, 6.006], [0.157, 2.084, 11.313], [4.397, 6.359, 8.883], [4.321, 5.8, 7.386], [4.827, 8.577, 12.457], [2.36, 10.31, 11.512], [9.183, 8.56, 10.461], [6.866, 6.894, 14.496], [8.23, 6.858, 13.654], [0.946, 1.65, 8.648], [9.372, 7.305, 9.424], [2.76, 8.645, 8.417], [6.226, 1.392, 10.091], [6.657, 6.966, 16.073], [8.089, 6.135, 5.78], [7.242, 4.876, 6.427], [9.396, 0.046, 12.192], [3.3, 2.396, 9.987], [5.847, 9.551, 13.218], [6.336, 0.711, 5.524], [5.306, 7.968, 11.004], [3.79, 5.834, 11.259], [6.229, 2.314, 7.563], [4.422, 7.361, 13.468], [2.667, 4.073, 12.941], [0.662, 1.818, 7.037], [0.393, 9.435, 6.43], [3.767, 2.085, 8.498], [6.037, 2.273, 5.966], [2.039, 2.406, 6.461], [8.977, 3.139, 8.235], [6.831, 1.205, 8.564], [10.492, 1.153, 12.616], [0.237, 0.528, 6.131], [6.647, 10.227, 7.943], [4.456, 2.57, 5.825], [3.451, 2.866, 7.08], [9.456, 8.921, 12.048], [1.895, 8.942, 5.988], [3.913, 4.451, 12.025], [9.952, 2.892, 6.952], [6.951, 3.549, 5.454], [3.434, 4.455, 7.363], [9.718, 8.455, 5.837], [8.378, 7.651, 6.372], [4.391, 3.269, 10.862], [2.038, 3.404, 10.088], [3.227, 8.516, 6.843], [9.284, 3.873, 18.427], [8.151, 5.599, 12.642], [1.517, 0.471, 12.767], [3.613, 6.975, 6.516], [7.626, 3.587, 11.163], [6.334, 5.664, 10.528], [6.135, 9.835, 6.446], [8.862, 5.954, 10.159], [0.512, 7.299, 9.281], [0.24, 8.431, 12.906], [0.296, 9.447, 8.043], [5.799, 5.492, 6.82], [7.78, 5.229, 11.116], [1.369, 9.579, 10.473], [1.476, 10.454, 21.016], [5.31, 8.708, 20.537], [5.727, 10.289, 16.52], [0.107, 10.458, 22.489], [1.447, 6.882, 18.858], [9.312, 1.703, 22.116], [1.475, 6.954, 21.015], [9.312, 8.702, 22.119], [6.777, 7.121, 18.925], [6.002, 1.75, 13.138], [9.275, 6.411, 18.416], [8.198, 8.215, 12.781], [5.356, 6.957, 22.495], [0.44, 8.087, 14.938], [8.167, 10.453, 22.545], [7.645, 5.139, 18.457], [2.587, 1.704, 20.732], [0.428, 5.15, 18.294], [3.814, 4.72, 15.43], [6.944, 5.499, 16.663], [0.108, 6.957, 22.49], [8.167, 3.454, 22.543], [4.06, 8.702, 22.12], [6.724, 6.954, 21.021], [2.138, 8.021, 16.202], [0.06, 5.21, 20.532], [6.38, 0.27, 14.689], [7.835, 1.704, 20.733], [3.454, 9.326, 12.041], [6.017, 2.205, 15.695], [6.079, 1.641, 17.734], [1.475, 3.454, 21.015], [5.607, 8.807, 18.13], [8.167, 6.953, 22.546], [5.356, 10.456, 22.494], [7.836, 5.205, 20.732], [1.528, 0.028, 18.977], [2.31, 1.688, 18.173], [7.838, 8.703, 20.733], [5.356, 3.456, 22.495], [4.059, 5.203, 22.121], [9.458, 6.785, 14.704], [0.911, 4.875, 16.38], [4.06, 1.703, 22.122], [2.01, 4.86, 14.761], [0.353, 1.685, 17.076], [0.061, 8.708, 20.533], [5.309, 5.209, 20.538], [5.101, 7.473, 16.314], [0.107, 3.455, 22.488], [2.915, 3.455, 22.543], [4.183, 2.096, 17.89], [3.528, 9.501, 14.635], [9.503, 1.758, 18.536], [6.751, 3.329, 18.812], [6.725, 10.453, 21.022], [1.474, 3.432, 18.877], [9.14, 10.332, 18.792], [8.286, 1.618, 16.937], [2.915, 10.454, 22.544], [1.803, 8.702, 18.062], [0.06, 1.709, 20.53], [2.589, 8.704, 20.729], [10.35, 8.515, 17.044], [9.312, 5.204, 22.118], [6.724, 3.454, 21.021], [5.309, 1.709, 20.537], [4.738, 3.165, 14.582], [3.732, 8.791, 18.258], [2.914, 6.954, 22.542], [8.853, 8.438, 18.326], [2.587, 5.204, 20.731], [3.648, 7.739, 15.071], [0.508, 10.213, 15.082], [10.136, 1.957, 13.991], [8.304, 0.04, 14.858], [3.183, 1.976, 14.646], [1.971, 6.725, 14.28], [9.642, 1.027, 15.568], [2.369, 0.35, 14.983], [6.468, 10.47, 18.896], [7.473, 8.209, 16.81], [6.182, 2.556, 11.538], [2.534, 0.287, 16.706]]}, "structure_after_r2SCAN": {"cell_angstrom": [10.5, 10.5, 28.0], "elements": "O O Si Si O O O O O Si O O O Si Si Si O O Si O Si O O Si O Si O Si O O O O O O O Si Si O Si O Si Si Si O O O Si Si O Si O O O O Si O O Si O O O O O O Si O O O O O Si O Hf O O O O Hf Hf Hf O O O O O Hf O Hf O Hf O O O O Hf Hf O O Hf O O O Hf Hf Hf O O O O Hf O O Hf O O Hf Hf O O O O O O O O Hf O Hf O O O O Hf O O O Hf Hf O Hf O O Hf O Ti O O O O O Ti Ti O O Ti O", "tags": "010111000101001111101011001110110110000000100001010000011011101101010011221212221111212121112222121211121222112221121122122111121112122122211212111111111111", "positions_angstrom": [[4.548, 9.423, 6.496], [9.946, 3.65, 9.421], [1.286, 8.733, 9.105], [0.582, 2.638, 9.917], [5.28, 4.01, 12.853], [3.104, 0.946, 10.748], [8.358, 1.677, 8.666], [8.595, 7.397, 7.959], [8.01, 4.345, 7.771], [4.945, 6.457, 10.404], [7.079, 8.586, 6.006], [0.077, 2.04, 11.312], [4.397, 6.359, 8.883], [4.321, 5.8, 7.386], [4.72, 8.461, 12.552], [2.338, 10.261, 11.507], [9.11, 8.504, 10.413], [6.815, 6.605, 14.383], [8.201, 6.705, 13.581], [0.946, 1.65, 8.648], [9.372, 7.265, 9.404], [2.76, 8.645, 8.417], [6.234, 1.322, 10.093], [6.541, 6.469, 15.943], [8.089, 6.135, 5.78], [7.242, 4.876, 6.427], [9.316, -0.076, 12.106], [3.299, 2.326, 9.992], [5.653, 9.429, 13.416], [6.336, 0.711, 5.524], [5.174, 7.915, 11.066], [3.784, 5.672, 11.24], [6.229, 2.314, 7.563], [4.343, 7.15, 13.442], [2.643, 3.736, 12.788], [0.662, 1.818, 7.037], [0.393, 9.435, 6.43], [3.767, 2.085, 8.498], [6.037, 2.273, 5.966], [2.039, 2.406, 6.461], [8.977, 3.139, 8.235], [6.831, 1.205, 8.564], [10.38, 1.033, 12.562], [0.237, 0.528, 6.131], [6.647, 10.227, 7.943], [4.456, 2.57, 5.825], [3.451, 2.866, 7.08], [9.365, 8.791, 12.009], [1.895, 8.942, 5.988], [3.916, 4.28, 11.993], [9.952, 2.892, 6.952], [6.951, 3.549, 5.454], [3.434, 4.455, 7.363], [9.718, 8.455, 5.837], [8.378, 7.651, 6.372], [4.441, 3.156, 10.819], [2.035, 3.33, 10.124], [3.227, 8.516, 6.843], [9.018, 3.28, 18.191], [8.24, 5.443, 12.567], [1.405, 0.372, 12.71], [3.613, 6.975, 6.516], [7.6, 3.528, 11.037], [6.341, 5.676, 10.538], [6.135, 9.835, 6.446], [8.866, 5.893, 10.092], [0.512, 7.299, 9.281], [0.164, 8.245, 12.791], [0.296, 9.447, 8.043], [5.799, 5.492, 6.82], [7.789, 5.161, 11.049], [1.352, 9.552, 10.468], [1.183, 9.76, 20.846], [5.018, 8.014, 20.367], [5.507, 9.839, 16.408], [-0.186, 9.764, 22.319], [1.221, 6.143, 18.742], [9.02, 1.01, 21.946], [1.182, 6.26, 20.845], [9.02, 8.008, 21.949], [6.368, 6.337, 18.764], [6.21, 1.66, 13.197], [9.009, 5.809, 18.266], [8.094, 8.053, 12.697], [5.063, 6.263, 22.325], [0.515, 7.814, 14.802], [7.875, 9.76, 22.375], [7.386, 4.536, 18.26], [2.295, 1.01, 20.562], [0.154, 4.482, 18.077], [3.547, 4.392, 15.261], [6.815, 4.949, 16.412], [-0.185, 6.263, 22.32], [7.874, 2.761, 22.373], [3.767, 8.009, 21.95], [6.431, 6.26, 20.851], [1.993, 7.065, 16.237], [-0.232, 4.516, 20.362], [6.441, 0.089, 14.83], [7.543, 1.01, 20.563], [3.384, 9.304, 12.173], [5.695, 1.885, 15.835], [5.508, 1.048, 17.768], [1.182, 2.76, 20.846], [5.425, 8.154, 18.044], [7.874, 6.259, 22.376], [5.063, 9.762, 22.324], [7.544, 4.511, 20.562], [1.316, -0.722, 18.787], [1.85, 1.076, 18.112], [7.545, 8.009, 20.563], [5.063, 2.762, 22.325], [3.767, 4.51, 21.951], [9.419, 6.655, 14.631], [0.645, 4.22, 16.16], [3.768, 1.009, 21.952], [1.743, 4.396, 14.548], [-0.082, 1.066, 17.144], [-0.232, 8.014, 20.363], [5.017, 4.515, 20.368], [4.969, 6.901, 16.204], [-0.186, 2.762, 22.318], [2.622, 2.761, 22.373], [3.733, 1.636, 18.017], [2.751, 8.716, 14.634], [8.808, 1.181, 18.41], [6.616, 2.586, 18.652], [6.432, 9.759, 20.852], [1.193, 2.87, 18.744], [8.805, 9.741, 18.748], [7.94, 0.984, 16.648], [2.623, 9.76, 22.374], [1.688, 7.93, 18.03], [-0.232, 1.015, 20.36], [2.296, 8.01, 20.559], [10.326, 8.1, 16.952], [9.019, 4.51, 21.948], [6.431, 2.761, 20.851], [5.016, 1.016, 20.367], [4.676, 2.856, 14.502], [3.56, 8.393, 17.984], [2.622, 6.26, 22.372], [8.834, 7.886, 18.181], [2.295, 4.51, 20.561], [3.44, 6.991, 15.01], [0.42, 9.902, 14.97], [10.042, 1.739, 13.983], [8.321, -0.506, 14.707], [3.419, 1.426, 14.184], [1.799, 6.238, 14.02], [9.534, 0.602, 15.478], [2.296, -0.036, 14.693], [6.167, 9.848, 18.783], [7.312, 7.664, 16.807], [6.229, 2.455, 11.571], [2.376, 0.273, 16.368]]}, "run_times": ["melt and quench of 2 cells with the learned potential PET-MAD, 64 runs (156 atoms): 2,020 to 5,730 s each on 4 vCPUs (AMD EPYC, Intel Xeon).", "r²SCAN relaxation, 128 runs (156 atoms): 102 to 724 s each on 16 vCPUs (AMD EPYC, Intel Xeon).", "HSE06 single point, 4 runs (156 atoms): 364 to 575 s each on 16 vCPUs (AMD EPYC)."]}